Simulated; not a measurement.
{"title": "Selective deposition: the packing of a layer of SiMe₂(nBu)(NMe₂) [butyl(dimethylamino)dimethylsilane] on bare TiN(100)", "series": [{"series": "Selective deposition: a layer of SiMe₂(nBu)(NMe₂) [butyl(dimethylamino)dimethylsilane] on each surface", "what_changes": "the surface"}, {"series": "Selective deposition: a layer of each inhibitor on bare TiN(100)", "what_changes": "the inhibitor"}], "layer": "a layer of SiC₈H₂₀N from SiMe₂(nBu)(NMe₂), held by C–Ti and N–Ti bonds", "equation": "SiMe₂(nBu)(NMe₂) → SiC₈H₂₀N* + ½ H₂", "notation": "A star marks what is bound to the surface.", "method": {"slab": "The slab was cut from the bulk crystal, with 4 atomic layers. The lowest 2 are held at the bulk's places. Its pattern was then repeated in a wider cell. For this record DFT relaxed all but the 80 held atoms of the slab's 160 (Ti₈₀N₈₀), in a periodic cell of 13.36 by 13.36 Å at 90° (1.78 nm²) that is 27.5 Å high.", "dft": "Plane-wave PAW DFT, with a cutoff of 510 eV (around which the plane waves fade out), a 2×2 mesh of k-points shifted from Γ by 0.5 and 0.5 of a step, Gaussian smearing of 0.2 eV and a dipole correction. Each gas is one molecule in a box, at the same cutoff. Structures were converged on r²SCAN+rVV10's own forces, nearly always to 0.04 eV/Å, and to 0.1 unless a doubt says otherwise, by our optimiser, in which a learned potential only chooses the next point. Each energy is then a single point with a search for lower electronic states, magnetic ones included. The values in optB88-vdW, rev-vdW-DF2 and RPBE are such single points on r²SCAN+rVV10's structures, and not those methods' own minima or saddles. RPBE has no dispersion term, so can put a state that dispersion binds, as it does a large adsorbed molecule, far too high.", "form": "Its form is the product of a first reaction on the clean face: scission of one of its C–H bonds on the face's metal atoms. Our rule on r²SCAN+rVV10's rates picked it as the likeliest to last, of the forms that were calculated. The hydrogen that it leaves on the face is taken to go as H₂, with no barrier calculated. The fragment may well go on to lose more, which this layer leaves out.", "search": "Molecules were added one at a time, from 405 starts in all, which the potential PET-MAD (PET-MAD-S 1.6, learned from r²SCAN without spin), with D3(BJ) added, relaxed and ranked. The molecules could change their sites, and evenly spaced starts were tried too. The best were also annealed from 450 K with a second learned potential. At each listed coverage DFT took a few steps from the best few of each search, and relaxed the lowest. A lower packing may exist."}, "known_errors": ["This method's transition states missed our check against measurements: r²SCAN+rVV10 put 18 of 19, mostly of small molecules on silicon and metals, lower against the gas than experiments do, and was off by 0.38 eV on average (76% of their mean size, or 3.7 decades in a rate at 250 °C), and rev-vdW-DF2 by 0.30 eV (59%). A second check judged r²SCAN+rVV10's mean errors by pass marks that we fixed beforehand. Its measurements are mostly of small molecules, and its desorptions mostly of weakly bound ones, near 200 K. The 55 free-energy barriers to desorption from metals were 22% off, mostly too high, which passes, but is no better than guessing one value for all (rev-vdW-DF2 was 30% off, mostly too low, and misses). Without Au and Ag r²SCAN+rVV10's error is 32%, which would miss. The 31 on bare oxides and graphite were 18% off, which passes (rev-vdW-DF2 was 29% off, and misses). The 20 prefactors of desorption were 1.5 decades off, mostly too high, which only just passes, but is no better than guessing one value for all. The 16 free-energy barriers to a first reaction on metals were 26% off, mostly too low, which misses (rev-vdW-DF2 was 26% off, mostly too low, and misses). The 14 free-energy barriers to a layer's decomposition on metals were 51% off, mostly too high, which misses, and is no better than guessing one value for all (rev-vdW-DF2 was 50% off, and misses). The worst was four times too high, in a perfect layer that left its fragments no free site, and 3 more layers gave no value. The 10 chances that a precursor reacts at a collision were 4.2 decades off, too high in 8, which misses, and is no better than guessing one value for all (rev-vdW-DF2 was 4.0 decades off, too high in 8, and misses). About half of those references are our estimates from the dose that saturates a face, whereas the calculation is for its best site. The 12 chances that H₂ or CH₄ reacts at a collision with a metal were 1.6 decades off, too high in 12, which passes (rev-vdW-DF2 was 1.0 decades off, too high in 10, and passes). The 43 full layers' densities were 27% off, which misses. On metals the outcome was right for 42 of 43 molecules that react on heating, and 18 of 27 that leave whole, which misses. Another 5 of its slowest cases hadn't ended. No rate was checked for a precursor of Mo, Ru or Hf, on a native oxide, or for any precursor on a layer.", "Of 30 random early layers that were searched again, twice as hard and from another seed, 28 (nine on conductors) were compared in r²SCAN+rVV10, as the other two had since been given another form. The full layer's count changed in 10 (36%), by one molecule in seven and by two in three, so its density is rough. At the same coverage the mean energy of adding moved by 0.05 eV on average (4% of its mean size), either way. The first molecule's moved by over 0.1 eV in five, and by 0.69 eV (32%) at most.", "Every molecule takes one form, that of the first on the clean face, and counts only if it lies about as close to the face as that. Later reactions, such as further bonds to the face or cross-links, are left out, as are the barriers to adding each molecule. The cell holds a whole number of molecules, so the density comes in steps of 0.56 per nm². A real layer has disorder and gaps that so small a cell can't show.", "Energies are electronic ones, extrapolated to no smearing, with no zero-point, thermal or entropy terms and no spin–orbit coupling. They hold for this slab and coverage, and the slab's size wasn't varied for this case.", "These are calculated steps on ideal slabs, and no forecast of whether or where a film grows, even where the methods agree. A rule that we built on such steps called 22 of 50 published cases of selective deposition rightly (44%), where always saying “no selectivity” gets 25."], "coverages": {"about": "An energy of adding is the equation's, for each molecule that was added since the row before, and is negative where that is favourable. Heights are those of each molecule's top atom above the clean face's four highest heavy atoms. The hidden share and the widest opening (a circle's diameter) are of the molecules' van der Waals spheres, seen from straight above. The spacing is the mean distance to the nearest molecule's foot. Charges are Bader's, for each molecule's largest fragment. All but the energies are r²SCAN+rVV10's.", "in_order": [{"molecules": 0, "per_nm2": 0.0, "dipole_e_Å": -0.25, "work_function_eV": 2.81}, {"molecules": 1, "per_nm2": 0.6, "energy_of_adding_eV": {"r²SCAN+rVV10": -1.32, "rev-vdW-DF2": -0.94, "optB88-vdW": -1.22, "RPBE": 1.18}, "bonds_to_the_face": {"C–Ti": {"for_each_molecule": 1.0, "mean_Å": 2.21}, "N–Ti": {"for_each_molecule": 1.0, "mean_Å": 2.42}}, "heights_Å": [5.5], "spacing_Å": 13.4, "hidden_share": 0.33, "widest_opening_Å": 7.8, "charge_e": -0.64, "dipole_e_Å": -0.12, "work_function_eV": 2.67}, {"molecules": 2, "per_nm2": 1.1, "bonds_to_the_face": {"C–Ti": {"for_each_molecule": 1.0, "mean_Å": 2.21}, "N–Ti": {"for_each_molecule": 1.0, "mean_Å": 2.43}}, "heights_Å": [5.5, 5.5], "spacing_Å": 7.5, "hidden_share": 0.66, "widest_opening_Å": 4.7, "charge_e": -0.64, "dipole_e_Å": -0.08, "work_function_eV": 2.61}, {"molecules": 3, "per_nm2": 1.7, "is": "the full layer", "bonds_to_the_face": {"C–Ti": {"for_each_molecule": 1.0, "mean_Å": 2.22}, "N–Ti": {"for_each_molecule": 1.0, "mean_Å": 2.45}}, "heights_Å": [5.5, 5.5, 7.2], "spacing_Å": 6.2, "hidden_share": 0.88, "widest_opening_Å": 2.2, "charge_e": -0.63, "dipole_e_Å": -0.13, "work_function_eV": 2.64}, {"molecules": 4, "per_nm2": 2.2, "is": "one more than the full layer", "bonds_to_the_face": {"C–Ti": {"for_each_molecule": 1.0, "mean_Å": 2.22}, "N–Ti": {"for_each_molecule": 1.0, "mean_Å": 2.38}}, "heights_Å": [6.8, 6.8, 6.8, 6.8], "spacing_Å": 6.7, "hidden_share": 0.99, "widest_opening_Å": 0.3, "charge_e": -0.61, "dipole_e_Å": -0.23, "work_function_eV": 2.73}]}, "full_layer": {"criterion": "By our own criterion the layer is full once further molecules would each gain over 0.5 eV less than the first, on average. That is the least limit that we use.", "molecules": 3, "per_nm2": 1.7, "count_by_each_method_among_the_listed_coverages": {"r²SCAN+rVV10": 3, "rev-vdW-DF2": 3, "optB88-vdW": 4, "RPBE": 2}}, "values": [{"quantity": "the energy of adding the first molecule", "eV": {"r²SCAN+rVV10": -1.32, "rev-vdW-DF2": -0.94, "optB88-vdW": -1.22, "RPBE": 1.18}, "agreement": "The slab's 3 methods with dispersion agree on the sign, and span 0.38 eV, or 29% of r²SCAN+rVV10's value. RPBE, without dispersion, has the opposite sign to r²SCAN+rVV10."}, {"quantity": "the mean energy of adding a molecule, up to the full layer", "eV": {"r²SCAN+rVV10": -1.23, "rev-vdW-DF2": -0.88, "optB88-vdW": -1.22, "RPBE": 1.48}, "agreement": "The slab's 3 methods with dispersion agree on the sign, and span 0.35 eV, or 28% of r²SCAN+rVV10's value. RPBE, without dispersion, has the opposite sign to r²SCAN+rVV10."}], "notes": ["On a 3×3 mesh of k-points, r²SCAN+rVV10 moves the first molecule's energy by -0.05 eV (4%).", "On a 3×3 mesh of k-points, r²SCAN+rVV10 moves the full layer's mean energy by -0.05 eV (4%)."], "structure": {"about": "The full layer as r²SCAN+rVV10 relaxed it, in Å, without the hydrogens on carbon. The vacuum lies along +z.", "cell_in_the_plane": [[13.36, 0.0], [0.0, 13.36]], "molecules": ["Si 4.23 8.16 15.52; C 3.97 8.45 17.37; C 5.31 9.36 14.68; C 8.69 6.50 16.18; C 7.20 6.61 16.45; C 6.38 6.30 15.21; C 4.86 6.38 15.41; C 1.66 7.19 15.30; N 2.56 8.23 14.78; C 1.97 9.54 15.11", "Si 10.15 0.14 15.59; C 9.71 -0.16 17.40; C 9.00 1.18 14.66; C 11.95 4.72 16.13; C 11.70 3.26 16.47; C 11.94 2.36 15.26; C 11.87 0.86 15.54; C 11.37 -2.33 15.37; N 10.28 -1.51 14.81; C 9.02 -2.23 15.06", "Si 4.37 1.53 15.52; C 4.15 2.04 17.33; C 5.48 2.68 14.65; C 5.87 -1.61 18.96; C 5.99 -1.06 17.55; C 4.66 -1.05 16.80; C 4.78 -0.32 15.45; C 1.78 0.69 15.35; N 2.72 1.67 14.78; C 2.21 3.02 15.09"], "atoms_of_the_face_that_they_are_bonded_to": "Ti 2.70 1.35 12.36; Ti 9.33 1.32 12.45; Ti 2.67 8.02 12.35; Ti 5.34 9.34 12.46; Ti 10.66 12.02 12.36; Ti 5.36 2.68 12.46"}, "notes_on_the_results": {"doubts": ["By r²SCAN+rVV10 this form wouldn't be taken up in 100 s at 100 Pa and then stay for a second, between 100 and 300 °C, so the layer may not form."]}, "run_times": ["search for a layer's packing with the learned potential PET-MAD and D3(BJ), 5 runs (190 to 310 atoms): 410 to 2,192 s each on 32 vCPUs (AMD EPYC, Intel Xeon).", "r²SCAN+rVV10 relaxation, with the learned potential PET-MAD choosing the steps, 3 runs (160 to 220 atoms): 149 to 514 s each on 16 vCPUs (AMD EPYC, Intel Xeon).", "r²SCAN+rVV10 single point, with a search for lower electronic states, 8 runs (160 to 310 atoms): 880 to 5,863 s each on 16 vCPUs (AMD EPYC, Intel Xeon).", "anneals by molecular dynamics, and relaxations with a learned potential, and not DFT, 5 runs (190 to 310 atoms): 150 to 222 s each on one shared H100.", "r²SCAN+rVV10 start of a relaxation, with the learned potential PET-MAD choosing the steps, 25 runs (190 to 310 atoms): 162 to 1,981 s each on 16 vCPUs (AMD EPYC, Intel Xeon).", "r²SCAN+rVV10 relaxation of a molecule in the DFT code, with the learned potential PET-MAD choosing the steps (31 atoms): 31 s on 16 vCPUs (AMD EPYC).", "r²SCAN+rVV10 single point of a molecule in the DFT code, with a search for lower electronic states (31 atoms): 28 s on 16 vCPUs (AMD EPYC).", "r²SCAN+rVV10 relaxation of a molecule in the DFT code, with the learned potential PET-MAD choosing the steps (2 atoms): 13 s on 8 vCPUs (AMD EPYC).", "r²SCAN+rVV10 single point of a molecule in the DFT code, with a search for lower electronic states (2 atoms): 14 s on 8 vCPUs (AMD EPYC).", "search for a layer's weakest molecule with the learned potential PET-MAD and D3(BJ) (250 atoms): 123 s on 16 vCPUs (AMD EPYC).", "rev-vdW-DF2 single point, with a search for lower electronic states, 6 runs (160 to 280 atoms): 436 to 1,238 s each on 16 vCPUs (AMD EPYC, Intel Xeon).", "optB88-vdW single point, with a search for lower electronic states, 6 runs (160 to 280 atoms): 937 to 1,976 s each on 16 vCPUs (AMD EPYC, Intel Xeon).", "RPBE single point, with a search for lower electronic states, 6 runs (160 to 280 atoms): 452 to 780 s each on 16 vCPUs (AMD EPYC, Intel Xeon).", "rev-vdW-DF2 single point of a molecule in the DFT code, with a search for lower electronic states (31 atoms): 19 s on 16 vCPUs (AMD EPYC).", "optB88-vdW single point of a molecule in the DFT code, with a search for lower electronic states (31 atoms): 33 s on 16 vCPUs (AMD EPYC).", "RPBE single point of a molecule in the DFT code, with a search for lower electronic states (31 atoms): 12 s on 16 vCPUs (AMD EPYC).", "rev-vdW-DF2 single point of a molecule in the DFT code, with a search for lower electronic states (2 atoms): 14 s on 8 vCPUs (AMD EPYC).", "optB88-vdW single point of a molecule in the DFT code, with a search for lower electronic states (2 atoms): 14 s on 8 vCPUs (AMD EPYC).", "RPBE single point of a molecule in the DFT code, with a search for lower electronic states (2 atoms): 7 s on 8 vCPUs (AMD EPYC).", "r²SCAN+rVV10 single point, with a search for lower electronic states, 3 runs (160 to 250 atoms): 801 to 1,194 s each on 32 vCPUs (AMD EPYC, Intel Xeon)."]}